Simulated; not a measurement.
{"formula": "C32H16Cl2GeN8", "space_group": "P-1", "property": "orbital make-up of the electronic states", "method": {"name": "r²SCAN+rVV10, with Löwdin's projections of the states", "program": "our DFT code", "known_error": "In our tests on 61 crystals, our DFT code and VASP agreed within 0.05 eV on a centre and 1 point on a share nine times in ten, but another choice of orbitals often changes a share by 10 to 60% of itself, and typically moves a centre by 0.1 eV, or by 0.3 for an early metal's d and 0.7 for a metal's p."}, "notes": ["Our DFT code projects the states on free atoms' orbitals, made orthogonal by Löwdin's method, and our own script averages over energy, so counts and shares are approximate.", "A shell's centre is the mean energy of the middle 80% of its filled states, over all its element's atoms, and its marks are the means around their 10% and 90% points. Its count includes its share of the bonds, so a formally empty shell has one too.", "Energies are from the valence-band top, and states are counted down to −12 eV, or −17 for Ge 4s. A shell may have gaps between its marks, so its centre is a mean and needn't be a level. Weight in a distant band can pull a mark far out, and the centre too.", "The shares of the highest filled and the lowest empty state are means over any states that are degenerate with them. Those within 0.3 eV can differ, since a flatter band nearby can outweigh that state.", "The rest of the states lies in shells that aren't named, such as most elements' outer s, or in no orbital, as between the atoms."], "caution": "Some of these results are doubtful; see the notes after them.", "values": {"filled_shells": {"Ge 4s": {"electrons_per_atom": 0.8, "centre_eV": -11.09, "lower_mark_eV": -15.8, "upper_mark_eV": -7.7}, "Ge 4p": {"electrons_per_atom": 1.4, "centre_eV": -6.26, "lower_mark_eV": -9.9, "upper_mark_eV": -4.4}, "C 2p": {"electrons_per_atom": 2.6, "centre_eV": -5.56, "lower_mark_eV": -10.1, "upper_mark_eV": -1.8}, "N 2p": {"electrons_per_atom": 3.5, "centre_eV": -5.04, "lower_mark_eV": -10.0, "upper_mark_eV": -1.8}, "H 1s": {"electrons_per_atom": 0.7, "centre_eV": -6.34, "lower_mark_eV": -10.3, "upper_mark_eV": -3.8}, "Cl 3p": {"electrons_per_atom": 5.5, "centre_eV": -2.49, "lower_mark_eV": -4.5, "upper_mark_eV": -1.7}}, "shares_within_0.3_eV_of_the_valence_band_top_percent": {"C 2p": 99, "N 2p": 1, "the rest": 1}, "shares_within_0.3_eV_of_the_conduction_band_bottom_percent": {"C 2p": 71, "N 2p": 26, "Cl 3p": 1, "the rest": 2}, "shares_of_the_highest_filled_state_percent": {"C 2p": 98, "N 2p": 1, "the rest": 1}, "shares_of_the_lowest_empty_state_percent": {"C 2p": 70, "N 2p": 27, "Cl 3p": 1, "the rest": 2}}, "structure": {"cell": {"a": 7.071, "b": 8.579, "c": 10.861, "alpha": 73.88, "beta": 80.43, "gamma": 84.42}, "sites": [["Ge", "1a", 0, 0, 0], ["C", "2i", 0.0029, 0.2101, 0.1766], ["C", "2i", 0.0322, 0.6759, 0.6237], ["C", "2i", 0.0631, 0.7844, 0.6915], ["C", "2i", 0.1116, 0.709, 0.4938], ["C", "2i", 0.1735, 0.9198, 0.6323], ["C", "2i", 0.1739, 0.0059, 0.7292], ["C", "2i", 0.1802, 0.309, 0.9746], ["C", "2i", 0.2217, 0.8446, 0.4342], ["C", "2i", 0.2553, 0.2221, 0.7952], ["C", "2i", 0.2552, 0.9512, 0.5029], ["C", "2i", 0.3036, 0.4259, 0.883], ["C", "2i", 0.3524, 0.3699, 0.7719], ["C", "2i", 0.3726, 0.569, 0.8898], ["C", "2i", 0.4573, 0.4033, 0.3288], ["C", "2i", 0.4737, 0.4534, 0.6652], ["C", "2i", 0.4927, 0.6537, 0.7822], ["N", "2i", 0.0658, 0.9248, 0.8423], ["N", "2i", 0.112, 0.3191, 0.0927], ["N", "2i", 0.1535, 0.1889, 0.9181], ["N", "2i", 0.2641, 0.1403, 0.7078], ["H", "2i", 0.0516, 0.4291, 0.3284], ["H", "2i", 0.0892, 0.6291, 0.4363], ["H", "2i", 0.281, 0.8657, 0.3326], ["H", "2i", 0.3407, 0.0557, 0.4574], ["H", "2i", 0.3333, 0.6137, 0.975], ["H", "2i", 0.3643, 0.334, 0.4116], ["H", "2i", 0.4514, 0.234, 0.2155], ["H", "2i", 0.5129, 0.4061, 0.5814], ["Cl", "2i", 0.2656, 0.858, 0.0817]], "relaxed_in": "r²SCAN+rVV10", "starting_structure": "a measured one from the Crystallography Open Database"}, "ground_state": {"method": "r²SCAN+rVV10", "program": "our DFT code", "energy_above_hull_meV_per_atom": 218, "magnetic_order": "none"}, "notes_on_the_results": {"notes": ["What a shell has below the lowest energy that is counted, as in the 2s bands of N, O and F, is left out, so its count can be short. That limit may run through a band here, so the marks and centres of C 2p and H 1s may depend on it.", "The remaining notes are on the crystal's structure and ground state.", "Its volume ends 6% smaller than in the measured structure from which it began. The calculation leaves out thermal and zero-point expansion.", "In our tests on crystals of molecules, so narrow a gap in r²SCAN+rVV10 was typically 25 to 40% narrower than HSE06's, which may itself be too narrow."]}, "run_times": {"this_property": ["Our DFT code, r²SCAN+rVV10 single point with density of states (59 atoms, 36 k-points, 336-point k-mesh for the density of states): 4.0 min on 16 vCPUs (Intel Xeon)."]}}